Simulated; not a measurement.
{"formula": "Ti6Ir5Pd", "space_group": "C2/m", "property": "magnetic ground state among collinear orders", "method": {"name": "r²SCAN", "program": "dft", "known_error": "On metals with no moment on V to Ni or in an f shell in our tests, it told rightly whether a magnet has a net moment or is an antiferromagnet in 4 of 7, gave moments to 7 of 18 that have no magnetic order, and made weak magnets' moments several times too large. Its competing phases and elements may have used any of our builds. Put on one zero, their energies agreed within 0.13 meV per atom in nine of ten, but about one magnetic run in fifty ended in another state."}, "notes": ["The moments are spins alone, and a site's is that within a sphere whose radius is about 0.4 of its atom's shortest bond.", "A label such as Ti1 counts that element's sites, in the structure's order.", "The values with spin–orbit coupling rest on a further run, with no atom moved and the spins started along c. All the others leave it out.", "r²SCAN can give a metal moments that are too large, or that the real one lacks, and can choose the wrong order."], "caution": "Some of these results are doubtful; see the notes after them.", "structure": {"cell": {"a": 13.536, "b": 5.913, "c": 4.538, "beta": 99.25}, "sites": [["Ti", "4g", 0, 0.2447, 0], ["Ti", "8j", 0.1637, 0.247, 0.6995], ["Ir", "2c", 0, 0, 0.5], ["Ir", "4i", 0.1741, 0, 0.2077], ["Ir", "4i", 0.3291, 0, 0.799], ["Pd", "2d", 0, 0.5, 0.5]], "relaxed_in": "r²SCAN", "starting_structure": "a calculated one from the Alexandria database"}, "values": {"magnetic_order": "antiferromagnetic", "kind_of_order_is_decided_in_this_method": true, "net_moment_μB_per_formula_unit": 0.0, "site_moments_μB": {"Ti1": [0.54, -0.54], "Ti2": [0.17, -0.17]}, "with_spin_orbit": {"sizes_of_spin_moments_μB": {"Ti": {"from": 0.16, "to": 0.54}}}, "without_it_on_the_same_k_points": {"sizes_of_spin_moments_μB": {"Ti": {"from": 0.16, "to": 0.55}}}, "list_of_orders": [{"order": "the ground state's order (spins opposed in none of the Ti1–Ti1 pairs at 2.89 Å, none at 3.01 Å, all at 4.55 Å and all at 6.77 Å)", "energy_meV_per_magnetic_atom": -25}, {"order": "spins opposed in none of the Ti1–Ti1 pairs at 2.89 Å, none at 3.01 Å, all at 4.55 Å and none at 6.77 Å", "energy_meV_per_magnetic_atom": -22}, {"order": "spins opposed in none of the Ti1–Ti1 pairs at 2.89 Å, all at 3.01 Å, all at 4.55 Å and half at 6.77 Å", "energy_meV_per_magnetic_atom": -19.6}, {"order": "spins opposed in all of the Ti1–Ti1 pairs at 2.89 Å, none at 3.01 Å, none at 4.55 Å and half at 6.77 Å", "energy_meV_per_magnetic_atom": -19.6}, {"order": "parallel spins", "energy_meV_per_magnetic_atom": 0}]}, "ground_state": {"method": "r²SCAN", "program": "dft", "energy_above_hull_meV_per_atom": 18}, "notes_on_the_results": {"notes": ["By their coarse meshes of k-points, the list's energies can be several meV off.", "Spins are parallel out to 3.02 Å, and opposed in all of the Ti1–Ti1 pairs at 4.54 Å and in all at 5.38 Å. That leaves out the Ti atoms with smaller moments.", "This is the lowest state found from 13 collinear starts. The list's distances and energies, per magnetic atom, are from rougher runs with fewer k-points, on the structure relaxed from parallel spins. With the two compared states relaxed and with the full k-points, this state lies 25 meV per magnetic atom below parallel spins. The list leaves out further states, from −18.4 up. The atoms that count as magnetic here are 1/3 of the Ti."]}}